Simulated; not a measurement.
{"formula": "Ca4Ru6O19", "space_group": "I23", "property": "vacancy", "of": {"defect": "Ru vacancy", "charge": 0}, "method": {"name": "r²SCAN supercell, relaxed in a fixed cell", "program": "dft", "known_error": "In 25 pure metals the vacancy's energy was 0.3 eV from the measured one on average and up to 1.1 eV off, and five vacancies other than O's in compounds with a gap were 0.2 to 1.1 eV too low; no alloy or metallic compound was checked, and of magnetic compounds only two oxides, whose O vacancies were 0.3 and 0.9 eV too high."}, "notes": ["It is in an antiferromagnetic supercell of 116 atoms that repeats every 12.8 Å.", "In the compound the chemical potential of Ru is at most its element's, and wherever it is lower, the vacancy costs less by as much.", "Only the neutral defect was calculated, though in a crystal with a gap a charged one may cost less.", "The remaining notes are on the crystal's structure and ground state.", "r²SCAN can choose the wrong magnetic order, or give one to a crystal that really has none."], "caution": "Some of these results are doubtful; see the notes after them.", "values": {"formation_energy_with_its_atom_put_in_its_element_eV": 6.53, "the_same_with_no_atom_moved_eV": 9.98, "element_as": "hcp Ru (space group P6_3/mmc)", "change_of_net_moment_muB": 2.0}, "structure": {"cell": {"a": 9.072}, "sites": [["Ca", "8c", 0.1437, 0.1437, 0.1437], ["Ru", "12e", 0.165, 0.5, 0], ["O", "2a", 0, 0, 0], ["O", "12d", 0.3622, 0, 0], ["O", "24f", 0.0095, 0.2846, 0.3288]], "relaxed_in": "r²SCAN", "starting_structure": "a calculated one from the Alexandria database"}, "ground_state": {"method": "r²SCAN", "program": "dft", "energy_above_hull_meV_per_atom": 60, "magnetic_order": "antiferromagnetic"}, "notes_on_the_results": {"notes": ["A magnetic order or a slight distortion makes its Ru atoms unlike, and this is the cheapest that was calculated.", "Relaxing moves the nearest atoms: 6 O by 0.12 to 0.22 Å outwards.", "The crystal's gap in r²SCAN is 0.60 eV, and the vacancy leaves 4.0 empty states in it, about 0.4 eV above the valence band.", "Many real oxides, nitrides and halides trap a hole on one or two anions beside a cation's vacancy, and a functional without exact exchange tends to spread it. So such a vacancy's empty levels may lie much deeper in the gap, and nothing here shows that it is a shallow acceptor.", "The vacancy is set against the supercell relaxed without it, which lies 0.05 eV above the undistorted crystal. A learned potential (PET-OMat) gave DFT its first guesses, and found no other low minimum by pushing the atoms around this vacancy. From the undistorted crystal, DFT reached the same energy. 20 further starting structures for DFT had a new bond or two between the vacancy's anions, or one anion moved into the empty site. Those gave no clearly lower form. Also relaxed: another Ru from its first guess, 0.04 eV higher (its largest move is Ru's 0.31 Å); another Ru from a starting structure with bonded anions, 0.61 eV higher (its largest move is O's 1.12 Å and its shortest new contact is O–O at 1.31 Å); Ru from a starting structure with bonded anions, 0.66 eV higher (its largest move is O's 2.18 Å and its shortest new contact is O–O at 1.31 Å); another Ru from a starting structure with an anion in the empty site, 0.68 eV higher; Ru from a starting structure with bonded anions, 0.68 eV higher; another Ru from a starting structure with bonded anions, 0.71 eV higher; another Ru from a starting structure with bonded anions, 0.76 eV higher; Ru from a starting structure with bonded anions, 0.76 eV higher; Ru from a starting structure with an anion in the empty site, 0.81 eV higher; Ru from a starting structure with an anion in the empty site, 1.11 eV higher; Ru from a starting structure with an anion in the empty site, 1.40 eV higher; Ru from a starting structure with bonded anions, 1.41 eV higher; and 6 more.", "The remaining notes are on the crystal's structure and ground state.", "In its magnetic order, a distortion shifts atoms by up to 0.02 Å, which is averaged out in the structure that is given.", "Without a U, the gap in r²SCAN of a compound with moments on an open d shell can be several times too narrow.", "The ground state leaves out spin–orbit coupling, which is strong on Ru, and can change or remove the moments, and with them the order and any gap."]}, "run_times": {"this_property": ["The learned potential PET-OMat, relaxations of a supercell with a vacancy (115 atoms, 2 defect positions): 5.1 min on 16 vCPUs (AMD EPYC).", "r²SCAN relaxation in a fixed cell, 25 runs (9 k-points, spin-polarised): from 3.9 min (115 atoms, 9 steps) to 32 min (115 atoms, 28 steps) on 16 vCPUs, summing to 5.5 h.", "r²SCAN single point (58 atoms, 54 k-points, spin-polarised): 4 s on one H100 GPU.", "r²SCAN single point (58 atoms, 18 k-points, spin-polarised): 52 s on 4 vCPUs (Intel Xeon 6975P-C).", "r²SCAN single point, 9 runs (spin-polarised): from 2.0 min (115 atoms, 9 k-points) to 9.6 min (115 atoms, 3×3×3 k-mesh) on 16 vCPUs (Intel Xeon), summing to 41 min.", "Together these used 101 vCPU-hours and 4 s of an H100.", "Its runs, timed or not, include those on the perfect crystal, but not any shared ones behind its element's energy."]}}